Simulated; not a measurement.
{"formula": "CuMgGe2O6", "space_group": "C2/c", "property": "band gap and magnetic moments under pressure", "method": {"name": "r²SCAN, from cells of slightly less and more volume with the shape and atoms relaxed, at 0 K", "program": "dft", "known_error": "In our tests of r²SCAN on nine mostly stiff crystals without moments, the gap's dE/d ln V was on average 1.0 eV from the measured one and its dE/dP 7 meV per GPa, though a soft crystal's error per GPa can be many times that, and those tests say nothing of a magnet's slopes."}, "notes": ["The remaining notes are on the crystal's structure and ground state.", "r²SCAN can choose the wrong magnetic order, or give one to a crystal that really has none."], "caution": "Some of these results are doubtful; see the notes after them.", "values": {"gap_slope_with_pressure_meV_per_GPa": -11.3, "gap_slope_with_log_volume_eV": 1.09, "least_direct_gap_slope_with_log_volume_eV": null, "log_moment_slope_with_log_volume": -0.07, "hydrostatic_bulk_modulus_GPa": 96.4}, "structure": {"cell": {"a": 9.754, "b": 9.026, "c": 5.156, "beta": 103.87}, "sites": [["Cu", "4e", 0, 0.2335, 0.25], ["Mg", "4e", 0, 0.592, 0.25], ["Ge", "8f", 0.199, 0.093, 0.7704], ["O", "8f", 0.115, 0.2469, 0.6068], ["O", "8f", 0.1175, 0.4131, 0.1343], ["O", "8f", 0.1391, 0.0667, 0.0694]], "relaxed_in": "r²SCAN", "starting_structure": "a calculated one from the Alexandria database"}, "ground_state": {"method": "r²SCAN", "program": "dft", "energy_above_hull_meV_per_atom": 34, "band_gap_eV": 1.14, "magnetic_order": "antiferromagnetic"}, "notes_on_the_results": {"notes": ["With 2% less and more volume (steps of 0.02 in ln V), and the shape and atoms relaxed, in the same magnetic order, the pressure changes by +2.22 and −1.64 GPa, which is a bulk modulus of 96.4 GPa. Each 1% of volume changes a by 0.41%, b by 0.36% and c by 0.39%, and the angles too.", "The r²SCAN gap changes by −25 meV when squeezed and by +18 meV when stretched, so dE/d ln V is 1.09 eV and dE/dP is −11.3 meV per GPa.", "The least direct gap changes by −18 meV when squeezed and by +9 meV when stretched. Those make no single slope. The squeezed side alone gives a dE/d ln V of 0.89 eV and the stretched side 0.45, and neither counts as a result.", "The integral of the spin density's size, which is 0.10 μB per atom, changes by +0.16% when squeezed and by −0.10% when stretched, so d ln m/d ln V is −0.07.", "The remaining notes are on the crystal's structure and ground state.", "Without a U, the gap in r²SCAN of a compound with moments on an open d shell can be several times too narrow."]}, "run_times": {"this_property": ["r²SCAN relaxation in a fixed cell, 9 runs (20 atoms, 180 k-points, spin-polarised): from 44 s (2 steps) to 82 s (5 steps) on 16 vCPUs (AMD EPYC), summing to 10 min.", "r²SCAN single point with band energies, 3 runs (20 atoms, 180 k-points, bands at 60 k-points, spin-polarised): 34 to 40 s each on 16 vCPUs (AMD EPYC), summing to 1.9 min.", "Together these used 3.3 vCPU-hours."]}}